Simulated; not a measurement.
{"formula": "Zn2InGa6", "space_group": "C2/m", "property": "Bader charges", "method": {"name": "r²SCAN, with Bader's analysis of the density", "program": "our DFT code", "known_error": "In our tests on over 100 crystals, our DFT code's and VASP's mean charges of an element differed by 0.01 e in the median, and by about 0.3 e at most, in perchlorates, where our DFT code's match a calculation with all the electrons."}, "notes": ["Sites are numbered by element in the order of the structure's list, and are given only where an element's atoms differ by 0.05 e or more.", "A Bader charge is not an oxidation state: in a salt it's usually smaller, and in an alloy it also counts how the atoms share the space.", "Our own script averages the atoms' charges, and gives any maximum of the density on a bond between two like atoms of a non-metal or metalloid to those atoms.", "Electrons between the atoms, as in an electride, count as an atom's unless the density has a maximum there."], "structure": {"cell": {"a": 5.404, "b": 11.29, "c": 5.806, "beta": 106.08}, "sites": [["Zn", "4g", 0, 0.1097, 0], ["In", "2c", 0, 0, 0.5], ["Ga", "4i", 0.4497, 0, 0.223], ["Ga", "8j", 0.0735, 0.2815, 0.2916]], "relaxed_in": "r²SCAN", "starting_structure": "a calculated one from the Alexandria database"}, "values": {"mean_charges_e": {"Zn": 0.0, "In": 0.32, "Ga": -0.05}, "charges_of_unlike_sites_e": {"Ga1": -0.12, "Ga2": -0.02}, "mean_basin_volumes_Å3": {"Zn": 16.7, "In": 23.1, "Ga": 18.9}}, "ground_state": {"method": "r²SCAN", "program": "our DFT code", "energy_above_hull_meV_per_atom": 107, "magnetic_order": "none"}, "run_times": {"this_property": ["Our DFT code, r²SCAN single point with Bader charges (9 atoms, 540 k-points): 18 s on 16 vCPUs (Intel Xeon)."]}}